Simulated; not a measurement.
{"formula": "Ti2Pt9Sn", "space_group": "P4/mmm", "property": "relaxed structure and formation energy", "method": {"name": "r²SCAN", "program": "our DFT code", "known_error": "On alloys and other crystals with few anions or none in our tests, it missed measured formation enthalpies by 0.05 eV per atom and volumes by 1.5% on average. Its competing phases and elements may have used any of our builds. Put on one zero, their energies agreed within 0.13 meV per atom in nine of ten, but about one magnetic run in fifty ended in another state."}, "notes": ["A learned potential took the relaxation's first steps, and DFT finished it. No distortion of lower symmetry was looked for, except any that an order of spins or orbitals brings, so the crystal may be unstable against one.", "The values with spin–orbit coupling rest on a further run, with no atom moved. All the others leave it out. In our tests on six compounds, our DFT code and VASP differed by 0.01 eV per atom on average in the coupling's effect on the formation energy.", "The hull is built from a list of measured and predicted phases of these elements, in the same method. Most of those were relaxed by a learned potential and then loosely by DFT, which in a few left the potential's cell as it was.", "In our tests the cohesive energies of 22 transition metals missed by 0.4 eV per atom on average, and a compound carries its elements' errors in proportion.", "The states at the Fermi level are averaged over about 0.1 eV.", "A label such as Pt1 counts that element's sites, in the structure's order.", "The formation energy is relative to ω-Ti (lower in r²SCAN than its usual form), fcc Pt and grey Sn.", "Our list of phases has no other structure of this formula, so none was compared.", "r²SCAN puts grey tin, the reference for Sn, about 0.1 eV per atom too far below white tin, the metal (against the real difference in Mehl et al., arXiv:2010.07168). So a metal's formation energy can be about 0.1 eV too high for each Sn atom, as our fit to measured intermetallics also finds, with a wide scatter. That changes its energy above the hull only where elemental Sn is a competing phase."], "structure": {"cell": {"a": 3.953, "c": 11.898}, "sites": [["Ti", "2g", 0, 0, 0.3355], ["Pt", "1c", 0.5, 0.5, 0], ["Pt", "2e", 0, 0.5, 0.5], ["Pt", "2h", 0.5, 0.5, 0.3373], ["Pt", "4i", 0, 0.5, 0.177], ["Sn", "1a", 0, 0, 0]], "relaxed_in": "r²SCAN", "before_relaxation": {"source": "a calculated one from the Alexandria database", "space_group": "P4/mmm", "cell": {"a": 3.982, "c": 11.983}, "sites": [["Ti", "2g", 0, 0, 0.3356], ["Pt", "1c", 0.5, 0.5, 0], ["Pt", "2e", 0, 0.5, 0.5], ["Pt", "2h", 0.5, 0.5, 0.3376], ["Pt", "4i", 0, 0.5, 0.1776], ["Sn", "1a", 0, 0, 0]]}}, "values": {"formation_energy_eV_per_atom": -0.753, "energy_above_hull_meV_per_atom": 0, "cohesive_energy_eV_per_atom": 6.07, "band_gap_eV": 0.0, "states_at_fermi_level_per_eV_per_atom": 0.27, "unenhanced_sommerfeld_coefficient_mJ_per_K2_per_mol_of_atoms": 0.63, "density_g_per_cm3": 17.6, "volume_Å3_per_atom": 15.49, "magnetic_order": "none", "formation_energy_with_spin_orbit_eV_per_atom": -0.726, "band_gap_with_spin_orbit_eV": 0.0, "states_at_fermi_level_with_spin_orbit_per_eV_per_atom": 0.25, "dimensions_of_bonding": 3, "is_polar": false, "nearest_neighbours_Å": {"Ti–Pt": 2.73, "Pt–Pt": 2.75, "Pt–Sn": 2.79}, "neighbours": {"Ti": "12 Pt (4 at 2.73, 4 at 2.78 and 4 at 2.79 Å) [cuboctahedron]", "Pt1": "4 Sn at 2.79 Å and 8 Pt at 2.89 Å [cuboctahedron]", "Pt2": "8 Pt (4 at 2.77 and 4 at 2.79 Å) and 4 Ti at 2.78 Å [cuboctahedron]", "Pt3": "8 Pt (4 at 2.75 and 4 at 2.77 Å) and 4 Ti at 2.79 Å [cuboctahedron]", "Pt4": "2 Ti at 2.73 Å, 8 Pt (2 at 2.75, 4 at 2.79 and 2 at 2.89 Å) and 2 Sn at 2.89 Å [cuboctahedron]", "Sn": "12 Pt (4 at 2.79 and 8 at 2.89 Å) [cuboctahedron]"}, "shortest_distances_of_other_pairs_Å": {"Ti–Ti": 3.91, "Sn–Sn": 3.95, "Ti–Sn": 3.99}, "lowest_mixture_of_other_formulas": [{"formula": "TiPt6Sn", "space_group": "P4/mmm", "share_of_atoms": 0.667, "formation_energy_eV_per_atom": -0.668, "structure_is_from": "Alexandria"}, {"formula": "TiPt3", "space_group": "P6_3/mmc", "share_of_atoms": 0.333, "formation_energy_eV_per_atom": -0.919, "structure_is_from": "the Materials Project"}], "energy_above_that_mixture_meV_per_atom": -2}, "notes_on_the_results": {"notes": ["The relaxed crystal is itself among the listed phases, one from Alexandria.", "No lower state came from starting with parallel or opposed spins."]}, "run_times": {"relaxation_and_ground_state": ["The learned potential PET-MAD, first guess at the structure, which DFT may not use (12 atoms): 12 s on 4 vCPUs (AMD EPYC).", "Our DFT code, r²SCAN single point, 10 runs (12 atoms): from 9 s (243 k-points, light settings) to 22 s (243 k-points, spin-polarised, light settings) on 4 vCPUs (AMD EPYC), summing to 2.5 min.", "Our DFT code, r²SCAN single point, 4 runs (24 atoms, spin-polarised, light settings): from 13 s (100 k-points) to 26 s (128 k-points) on 16 vCPUs (AMD EPYC), summing to 70 s.", "Our DFT code, r²SCAN relaxation (12 atoms, 196 k-points, 6 steps): 9 s on 16 vCPUs (AMD EPYC).", "Our DFT code, r²SCAN single point with band energies (12 atoms, 256 k-points, bands at 126 k-points): 13 s on 16 vCPUs (AMD EPYC).", "Our DFT code, r²SCAN single point with density of states (12 atoms, 128 k-points, 1,024-point k-mesh for the density of states): 11 s on 16 vCPUs (AMD EPYC).", "Our DFT code, r²SCAN+SOC single point with density of states (12 atoms, 128 k-points, 1,024-point k-mesh for the density of states): 32 s on 16 vCPUs (AMD EPYC).", "Together these used 47 vCPU-minutes."]}}